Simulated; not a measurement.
{"formula": "Ti6NiRh", "space_group": "I4/mmm", "property": "relaxed structure and formation energy", "method": {"name": "r²SCAN", "program": "dft", "known_error": "On alloys and other crystals with few anions or none in our tests, it missed measured formation enthalpies by 0.05 eV per atom and volumes by 1.5% on average. Its competing phases and elements may have used any of our builds. Put on one zero, their energies agreed within 0.13 meV per atom in nine of ten, but about one magnetic run in fifty ended in another state."}, "notes": ["A learned potential took the relaxation's first steps, and DFT finished it. No distortion of lower symmetry was looked for, except any that an order of spins or orbitals brings, so the crystal may be unstable against one.", "The hull is built from a list of measured and predicted phases of these elements, in the same method. Most of those were relaxed by a learned potential and then loosely by DFT, which in a few left the potential's cell as it was.", "In our tests the cohesive energies of 22 transition metals missed by 0.4 eV per atom on average, and a compound carries its elements' errors in proportion.", "The states at the Fermi level are averaged over about 0.1 eV.", "A label such as Ti1 counts that element's sites, in the structure's order.", "The formation energy is relative to ω-Ti (lower in r²SCAN than its usual form), ferromagnetic fcc Ni and fcc Rh.", "Our list of phases has no other structure of this formula, so none was compared."], "structure": {"cell": {"a": 4.298, "c": 13.396}, "sites": [["Ti", "4e", 0, 0, 0.2496], ["Ti", "8g", 0, 0.5, 0.1145], ["Ni", "2a", 0, 0, 0], ["Rh", "2b", 0, 0, 0.5]], "relaxed_in": "r²SCAN", "before_relaxation": {"source": "a calculated one from the Alexandria database", "space_group": "I4/mmm", "cell": {"a": 4.327, "c": 13.382}, "sites": [["Ti", "4e", 0, 0, 0.2496], ["Ti", "8g", 0, 0.5, 0.1155], ["Ni", "2a", 0, 0, 0], ["Rh", "2b", 0, 0, 0.5]]}}, "values": {"formation_energy_eV_per_atom": -0.31, "energy_above_hull_meV_per_atom": 45, "cohesive_energy_eV_per_atom": 5.08, "band_gap_eV": 0.0, "states_at_fermi_level_per_eV_per_atom": 1.11, "unenhanced_sommerfeld_coefficient_mJ_per_K2_per_mol_of_atoms": 2.61, "density_g_per_cm3": 6.02, "volume_Å3_per_atom": 15.47, "magnetic_order": "none", "dimensions_of_bonding": 3, "is_polar": false, "nearest_neighbours_Å": {"Ti–Ni": 2.64, "Ti–Rh": 2.64, "Ti–Ti": 2.81}, "neighbours": {"Ti1": "12 Ti (4 at 2.81, 4 at 2.82 and 4 at 3.04 Å)", "Ti2": "2 Ni at 2.64 Å, 2 Rh at 2.64 Å and 9 Ti at 2.81 to 3.07 Å", "Ni": "8 Ti at 2.64 Å and 4 Rh at 3.04 Å", "Rh": "8 Ti at 2.64 Å and 4 Ni at 3.04 Å"}, "lowest_mixture_of_other_formulas": [{"formula": "Ti2Ni", "space_group": "Fd-3m", "share_of_atoms": 0.375, "formation_energy_eV_per_atom": -0.28, "structure_is_from": "the Materials Project"}, {"formula": "Ti2Rh", "space_group": "I4/mmm", "share_of_atoms": 0.375, "formation_energy_eV_per_atom": -0.667, "structure_is_from": "the Materials Project"}, {"formula": "Ti", "share_of_atoms": 0.25}], "energy_above_that_mixture_meV_per_atom": 45}, "notes_on_the_results": {"notes": ["No lower state came from starting with parallel or opposed spins."]}, "run_times": {"relaxation_and_ground_state": ["The learned potential PET-OMat, first guess at the structure, which DFT may not use (8 atoms): 9 s on 4 vCPUs (AMD EPYC).", "r²SCAN single point, 17 runs: from 7 s (8 atoms, 256 k-points, light settings) to 32 s (16 atoms, 128 k-points, spin-polarised, light settings) on 4 vCPUs (AMD EPYC), summing to 4.5 min.", "r²SCAN single point, 2 runs (16 atoms, spin-polarised, light settings): 11 s (128 k-points) and 24 s (144 k-points) on 16 vCPUs (AMD EPYC).", "r²SCAN relaxation (8 atoms, 288 k-points, 5 steps): 16 s on 4 vCPUs (AMD EPYC).", "r²SCAN relaxation (8 atoms, 800 k-points, 4 steps): 11 s on 16 vCPUs (AMD EPYC).", "r²SCAN single point with band energies (8 atoms, 400 k-points, bands at 172 k-points): 22 s on 4 vCPUs (AMD EPYC).", "Together these used 33 vCPU-minutes."]}}